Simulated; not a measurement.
{"material": "amorphous SiO₂/largely crystalline HfO₂ with an oxide layer of Ho, at 3.6×10¹⁴ cations/cm²", "family": "thinner and thicker dipole layers between amorphous silica and largely crystalline hafnia", "design": {"dopant": "Ho", "codopant": null, "share": 50, "cations": 4}, "added_cations_1e14_per_cm2": {"Ho": 3.63}, "method": "Learned potentials made this structure. NEP89 quenched the two films, and PET-MAD relaxed them, and then, with every mass set to 25 u, melted the middle of the stack at 5000 K, held it at 3200 K for 4.5 ps, cooled it to 1400 K in 9 ps and then to 100 K, and relaxed it. r²SCAN in our DFT code at 500 eV (PAW, Γ point, dipole correction) then relaxed it for up to 12 steps, towards 0.12 eV/Å. Atoms tagged 0 stayed where the potentials put them, and those tagged 2 moved as one body. The undoped stacks' and crystalline oxides' values were calculated beforehand in our DFT code, with the same PAW files. A threshold shift is the vacuum step of a blank, which is the same stack with a layer of HfO₂, less this stack's. The learned potential is poor for open 4f shells, so it melted Y in place of Ho, and only the DFT relaxation tells the two apart. There Ho is trivalent, with its 4f electrons held in the core, so their levels are left out of the gap. The blank's layer has as many cations as this one. What HSE06 adds to the blank is taken from a blank with eight. No cell was tested for whether bonds still join the silica to the hafnia.", "check_against_measurements": "At this dose the method failed its check. With La, Al and Y, mean shifts from the blank were 0.165 V off, where predicting no shift gives 0.166, though the three came out in the measured order. From the stack with no layer, which wasn't the check's zero, they were 0.05 V off. The measured values were interpolated or scaled from other doses, and the other elements and quantities are unchecked at this one. No measured shift was compared for Ho.", "limits": "There is no silicon channel, gate metal or fixed charge, and the layer was put at the interface by hand. The potentials have no explicit long-range electrostatics. PET-MAD's energies favour large dipoles more than r²SCAN's do, so it probably exaggerates differences between layers. The slab's free faces can set its gap. The melt's height is fixed by an assumed volume for each oxide, which the added thickness mostly repeats.", "note": "This is one small glass. Its step scatters from glass to glass by 0.6 to 1.2 V, depending on the layer, so only the mean of many is a prediction. A state's shares are as our DFT code divides it among the atoms, and another division would give other shares.", "caution": "Some of these results are doubtful; see the notes after them.", "zero_of_the_shifts": "The blank only adds HfO₂ to HfO₂, which should shift nothing, yet its vacuum step lies 0.21 ± 0.05 V from that of the stack with no layer, for an unknown cause. So the zero of these shifts is unsure by about that much, and those from the blank were mostly more negative than the measured ones. This layer's mean shift is negative from the blank and positive from the stack with no layer, so the calculation doesn't show which way it moves a threshold.", "threshold_shift_of_all_cells_V": {"mean": -0.063, "standard_error": 0.062, "cells": 128, "mean_from_the_stack_with_no_layer": 0.15}, "r2SCAN": {"vacuum_step_hafnia_less_silica_eV": -1.571, "slab_gap_eV": 4.026, "highest_filled_state_shares": {"O": 0.96, "Si": 0.02, "Hf": 0.01, "Ho": 0.02}, "lowest_empty_state_shares": {"O": 0.4, "Si": 0.0, "Hf": 0.6, "Ho": 0.0}, "threshold_shift_V": -0.904, "largest_force_left_eV_per_angstrom": 0.045, "dopants": {"Ho": {"effective_coordination_number": 4.84, "oxygen_bond_angstrom": 2.229, "share_of_its_oxygens_on_Si": 0.5, "share_of_its_oxygens_on_Hf": 0.56}}, "Si_O_Si_bridges": 44, "oxygens_on_one_Si": 8, "O_O_bonds": 0}, "structure_from_the_learned_potentials": {"cell_angstrom": [10.5, 10.5, 28.0], "elements": "O O O O O O Si Si Si O O O Si O Si Si Si Si O O O O O Si O O O Si O O Si O O O Si O O O Si O O Si O O O O O Si Si O Si O O O O O Si O O Si O Si O Si Si Si O O Si O O O O Hf Hf O Hf Hf O O Hf O O O Hf O O O O O O O Hf O Hf O O O O O Hf Hf O O O Hf Hf Hf O Hf O Hf O O O Hf O Hf O O O O O Hf O O O O O Hf O O Hf O Hf O O O Hf O O Hf Hf O O Ho O Ho O O Ho O O Ho", "tags": "1100110000001101000110000111010110110110110000010000101110000101010101111222211212222121212221212122212221121111211212122121111222121111111122121111111111", "positions_angstrom": [[8.96, 0.044, 11.403], [2.99, 5.7, 10.747], [2.245, 6.961, 6.017], [9.739, 0.756, 5.23], [0.824, 1.128, 11.051], [6.378, 10.336, 10.588], [4.377, 3.445, 6.798], [8.325, 4.834, 6.578], [2.793, 5.748, 6.945], [3.972, 4.904, 6.166], [1.731, 2.239, 8.868], [9.006, 8.667, 5.558], [7.334, 1.194, 14.546], [3.752, 9.654, 17.109], [6.05, 4.673, 8.806], [7.435, 0.535, 11.608], [5.438, 9.182, 6.634], [8.047, 7.608, 6.355], [8.058, 1.578, 7.001], [1.334, 3.725, 10.873], [3.722, 8.087, 10.253], [2.16, 9.079, 7.767], [0.265, 2.458, 6.807], [9.608, 6.411, 8.589], [4.755, 3.789, 8.358], [7.196, 4.065, 9.763], [2.766, 9.66, 12.077], [10.281, 0.62, 12.207], [3.973, 8.956, 5.959], [8.978, 6.519, 13.025], [6.451, 1.424, 6.878], [7.418, 2.127, 11.307], [2.997, 4.256, 12.909], [10.213, 9.863, 7.437], [9.625, 5.743, 11.774], [9.637, 2.796, 9.862], [1.187, 9.284, 5.36], [5.432, 5.965, 9.61], [2.099, 4.819, 11.745], [9.506, 5.06, 7.691], [9.514, 6.174, 10.204], [2.819, 9.437, 10.478], [5.422, 9.258, 8.277], [1.712, 4.614, 7.417], [3.032, 2.526, 6.684], [6.487, 8.022, 6.228], [5.645, 2.652, 6.166], [3.901, 6.573, 9.754], [9.346, 2.083, 6.141], [3.34, 6.514, 8.258], [2.411, 8.58, 6.231], [6.914, 4.845, 7.425], [8.683, 0.789, 15.418], [8.411, 7.38, 7.964], [1.234, 9.323, 9.91], [7.067, 0.353, 13.174], [0.738, 2.443, 10.155], [0.404, 7.352, 8.36], [8.251, 6.157, 5.641], [1.647, 2.975, 7.439], [6.047, 0.08, 6.075], [1.894, 9.419, 13.439], [5.942, 1.275, 8.411], [8.291, 3.285, 10.644], [10.173, 9.781, 5.816], [5.361, 0.013, 9.319], [8.738, 3.546, 5.657], [6.098, 0.867, 15.514], [0.667, 8.96, 8.381], [8.734, 4.337, 11.85], [0.371, 9.878, 13.04], [2.402, 10.328, 14.677], [7.275, 9.519, 17.175], [2.05, 4.387, 21.238], [9.047, 4.381, 21.244], [0.298, 0.246, 20.946], [0.303, 6.97, 22.339], [7.274, 8.012, 18.546], [5.55, 9.388, 19.097], [7.301, 5.496, 20.959], [9.189, 10.43, 17.227], [7.301, 0.247, 20.953], [5.552, 5.827, 22.77], [0.282, 2.967, 20.755], [3.799, 1.718, 22.339], [9.081, 9.365, 19.069], [2.048, 0.578, 22.756], [5.71, 1.615, 18.64], [5.546, 3.015, 22.723], [2.26, 6.907, 18.383], [2.058, 8.27, 22.702], [3.817, 8.22, 20.75], [0.294, 1.719, 22.338], [9.041, 6.868, 18.829], [3.808, 6.973, 22.338], [2.198, 1.599, 18.551], [9.054, 8.268, 22.716], [3.815, 0.105, 9.844], [2.054, 5.831, 22.762], [2.041, 3.017, 22.705], [5.553, 9.632, 21.234], [0.321, 8.009, 18.559], [9.05, 0.572, 22.764], [3.802, 0.247, 20.944], [5.558, 8.269, 22.714], [7.352, 2.818, 18.742], [5.472, 0.178, 17.239], [5.552, 4.382, 21.246], [8.925, 1.564, 18.524], [3.846, 2.84, 18.573], [2.027, 5.303, 15.381], [5.76, 5.3, 17.17], [5.544, 0.572, 22.762], [0.304, 1.234, 16.932], [2.041, 4.056, 19.107], [7.297, 1.719, 22.346], [10.02, 1.891, 13.144], [9.049, 9.632, 21.237], [0.206, 6.497, 16.962], [9.056, 5.825, 22.768], [3.807, 2.968, 20.757], [1.81, 7.896, 13.895], [3.805, 5.494, 20.954], [2.284, 0.774, 16.389], [0.226, 3.893, 17.252], [3.791, 4.424, 17.197], [5.606, 4.168, 19.06], [9.04, 3.016, 22.722], [7.295, 2.965, 20.761], [2.051, 9.636, 21.23], [0.105, 9.108, 16.93], [0.299, 5.493, 20.953], [3.712, 8.333, 18.656], [1.956, 9.289, 19.17], [0.394, 2.508, 18.671], [9.005, 4.13, 19.146], [1.902, 2.441, 15.325], [4.031, 1.784, 16.78], [1.84, 5.24, 17.35], [5.299, 6.996, 18.234], [0.297, 8.218, 20.753], [7.305, 6.972, 22.345], [9.045, 5.333, 17.414], [7.307, 8.217, 20.756], [9.315, 4.849, 15.28], [7.552, 4.85, 14.077], [7.372, 3.967, 17.109], [10.168, 2.613, 15.125], [5.574, 5.039, 15.185], [7.42, 6.551, 16.964], [3.548, 3.819, 14.882], [7.536, 2.774, 14.274], [0.708, 5.634, 12.296], [0.399, 6.55, 14.551]]}, "structure_after_r2SCAN": {"cell_angstrom": [10.5, 10.5, 28.0], "elements": "O O O O O O Si Si Si O O O Si O Si Si Si Si O O O O O Si O O O Si O O Si O O O Si O O O Si O O Si O O O O O Si Si O Si O O O O O Si O O Si O Si O Si Si Si O O Si O O O O Hf Hf O Hf Hf O O Hf O O O Hf O O O O O O O Hf O Hf O O O O O Hf Hf O O O Hf Hf Hf O Hf O Hf O O O Hf O Hf O O O O O Hf O O O O O Hf O O Hf O Hf O O O Hf O O Hf Hf O O Ho O Ho O O Ho O O Ho", "tags": "1100110000001101000110000111010110110110110000010000101110000101010101111222211212222121212221212122212221121111211212122121111222121111111122121111111111", "positions_angstrom": [[8.916, -0.018, 11.305], [2.93, 5.715, 10.731], [2.245, 6.961, 6.017], [9.739, 0.756, 5.23], [0.792, 1.139, 11.028], [6.325, 10.276, 10.563], [4.377, 3.445, 6.798], [8.325, 4.834, 6.578], [2.793, 5.748, 6.945], [3.972, 4.904, 6.166], [1.731, 2.239, 8.868], [9.006, 8.667, 5.558], [7.156, 1.239, 14.416], [3.563, 9.63, 16.947], [6.05, 4.673, 8.806], [7.4, 0.486, 11.537], [5.438, 9.182, 6.634], [8.047, 7.608, 6.355], [8.058, 1.578, 7.001], [1.177, 3.793, 10.764], [3.727, 8.085, 10.248], [2.16, 9.079, 7.767], [0.265, 2.458, 6.807], [9.608, 6.411, 8.589], [4.755, 3.789, 8.358], [7.181, 4.066, 9.766], [2.737, 9.631, 12.052], [10.216, 0.572, 12.128], [3.973, 8.956, 5.959], [8.875, 6.489, 12.956], [6.451, 1.424, 6.878], [7.377, 2.07, 11.221], [2.889, 4.135, 12.792], [10.213, 9.863, 7.437], [9.562, 5.702, 11.738], [9.579, 2.726, 9.779], [1.187, 9.284, 5.36], [5.412, 5.947, 9.635], [2.007, 4.808, 11.678], [9.506, 5.06, 7.691], [9.476, 6.165, 10.186], [2.809, 9.428, 10.454], [5.422, 9.258, 8.277], [1.712, 4.614, 7.417], [3.032, 2.526, 6.684], [6.487, 8.022, 6.228], [5.645, 2.652, 6.166], [3.884, 6.567, 9.755], [9.346, 2.083, 6.141], [3.34, 6.514, 8.258], [2.411, 8.58, 6.231], [6.914, 4.845, 7.425], [8.48, 0.892, 15.335], [8.411, 7.38, 7.964], [1.22, 9.322, 9.904], [7.009, 0.301, 13.094], [0.682, 2.434, 10.107], [0.404, 7.352, 8.36], [8.251, 6.157, 5.641], [1.647, 2.975, 7.439], [6.047, 0.08, 6.075], [1.808, 9.36, 13.364], [5.942, 1.275, 8.411], [8.267, 3.233, 10.601], [10.173, 9.781, 5.816], [5.332, 0.014, 9.299], [8.738, 3.546, 5.657], [5.893, 0.9, 15.346], [0.667, 8.96, 8.381], [8.735, 4.268, 11.81], [0.294, 9.81, 12.935], [2.28, 10.291, 14.588], [7.077, 9.492, 16.981], [1.845, 4.322, 21.05], [8.842, 4.316, 21.056], [0.093, 0.18, 20.758], [0.098, 6.905, 22.151], [7.072, 7.978, 18.348], [5.359, 9.342, 18.909], [7.096, 5.431, 20.771], [8.983, 10.408, 17.067], [7.096, 0.182, 20.765], [5.347, 5.762, 22.582], [0.077, 2.902, 20.567], [3.594, 1.652, 22.151], [8.88, 9.325, 18.882], [1.843, 0.512, 22.568], [5.519, 1.57, 18.462], [5.342, 2.95, 22.535], [2.078, 6.877, 18.164], [1.853, 8.205, 22.514], [3.612, 8.155, 20.563], [0.089, 1.654, 22.15], [8.848, 6.836, 18.641], [3.603, 6.908, 22.15], [2.002, 1.573, 18.395], [8.849, 8.203, 22.528], [3.782, 0.108, 9.815], [1.849, 5.766, 22.574], [1.836, 2.952, 22.517], [5.348, 9.567, 21.046], [0.131, 7.975, 18.358], [8.845, 0.507, 22.576], [3.598, 0.182, 20.756], [5.353, 8.204, 22.526], [7.152, 2.778, 18.558], [5.278, 0.148, 17.053], [5.348, 4.316, 21.059], [8.719, 1.524, 18.373], [3.656, 2.799, 18.401], [1.834, 5.22, 15.208], [5.564, 5.261, 16.987], [5.34, 0.507, 22.574], [0.105, 1.201, 16.788], [1.841, 4.018, 18.926], [7.092, 1.654, 22.158], [9.881, 1.818, 13.066], [8.844, 9.566, 21.049], [0.023, 6.456, 16.789], [8.851, 5.76, 22.58], [3.602, 2.903, 20.57], [1.717, 7.844, 13.832], [3.6, 5.429, 20.766], [2.083, 0.745, 16.272], [0.026, 3.859, 17.085], [3.599, 4.382, 17.026], [5.41, 4.125, 18.876], [8.836, 2.95, 22.534], [7.09, 2.9, 20.573], [1.846, 9.571, 21.043], [-0.116, 9.071, 16.729], [0.094, 5.428, 20.765], [3.519, 8.291, 18.468], [1.747, 9.249, 18.973], [0.186, 2.471, 18.5], [8.805, 4.085, 18.964], [1.702, 2.402, 15.202], [3.834, 1.757, 16.616], [1.653, 5.189, 17.175], [5.09, 6.969, 18.022], [0.092, 8.153, 20.565], [7.1, 6.907, 22.157], [8.849, 5.297, 17.243], [7.102, 8.152, 20.568], [9.133, 4.815, 15.138], [7.374, 4.866, 13.958], [7.18, 3.935, 16.929], [10.005, 2.622, 15.004], [5.39, 4.98, 15.024], [7.222, 6.52, 16.786], [3.379, 3.726, 14.764], [7.329, 2.801, 14.071], [0.642, 5.626, 12.279], [0.253, 6.53, 14.45]]}, "notes_on_the_results": {"known_limit": "Where our DFT code holds a lanthanide's 4f shell in the core, it uses pslibrary's PAW files with an added f projector. That projector was set by agreement with VASP, so a repeat in VASP isn't wholly independent. "}, "run_times": ["melt and quench of 2 cells with the learned potential PET-MAD, 64 runs (154 atoms): 1,901 to 5,498 s each on 4 vCPUs (AMD EPYC, Intel Xeon).", "r²SCAN relaxation in our DFT code, 128 runs (154 atoms): 103 to 530 s each on 16 vCPUs (AMD EPYC, Intel Xeon).", "HSE06 single point in our DFT code, 4 runs (154 atoms): 610 to 1,066 s each on 16 vCPUs (AMD EPYC, Intel Xeon)."]}